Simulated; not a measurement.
{"formula": "SrSbAs", "space_group": "Pm", "property": "optical response and colour of a metal", "method": {"name": "r²SCAN+rVV10", "program": "dft", "known_error": "In our tests on 21 metals, its reflectance near 633 nm missed the measured one by 4 percentage points in the median, but by 19 to 28 in copper, TiN and AuAl₂, and in an earlier test by 38 in VN."}, "notes": ["The spectrum is that of independent particles, without local fields or spin–orbit coupling. The free electrons' damping isn't calculated, but taken as 0.1 eV. The transitions between bands are smeared by 0.1 eV, and their lifetimes, which would smooth peaks and dips, are left out.", "A reflectance is a flat surface's at normal incidence, and the colour is that of its mirror reflection in daylight. They and ε are means over polarisations. The film is free-standing and has that mean ε, and the sunlight is AM1.5G. The sphere is far smaller than the wavelength, and a value for a range is a mean over photon energy. The dip is the lowest clear local minimum from 390 to 750 nm, and its place is only rough."], "caution": "Some of these results are doubtful; see the notes after them.", "values": {"unscreened_plasma_energy_of_free_electrons_eV": null, "polarisation_of_plasmon_and_onset": "none, as they are those of the mean ε", "lowest_plasmon_eV": null, "interband_onset_eV": null, "reflectance_percent": {"450 nm": 44, "550 nm": 39, "633 nm": 43, "650 nm": 43}, "permittivity_at_633_nm": {"ε1": 9.3, "ε2": 15}, "dip_in_reflectance": {"wavelength_nm": 540, "reflectance_percent": 39}, "interband_ε2": {"0.5 eV": 7.4, "0.75 eV": 5.9, "1 eV": 6.5, "1.25 eV": 8.9, "1.5 eV": 15, "2 eV": 14, "3 eV": 17, "5 eV": 9.1}, "colour_CIELAB": {"L*": 69, "a*": 4, "b*": -5, "C*": 6}, "sunlight_absorbed_by_an_opaque_piece_percent": 58, "daylight_through_a_10_nm_film_percent": 33, "width_of_hyperbolic_range_eV": 0.0, "absorption_of_a_small_sphere_in_water_um2_per_um3": {"400 to 700 nm": 9.9, "700 to 1350 nm": 2.8}, "mean_interband_ε2_from_800_to_2500_nm": 8.4}, "structure": {"cell": {"a": 4.785, "b": 4.055, "c": 9.024, "beta": 99.79}, "sites": [["Sr", "1a", 0, 0, 0], ["Sr", "1b", 0.1974, 0.5, 0.4399], ["Sb", "1a", 0.4297, 0, 0.7403], ["Sb", "1b", 0.5484, 0.5, 0.1302], ["As", "1a", 0.6671, 0, 0.3335], ["As", "1b", 0.7819, 0.5, 0.7015]], "relaxed_in": "r²SCAN+rVV10", "starting_structure": "a calculated one from the Alexandria database"}, "ground_state": {"method": "r²SCAN+rVV10", "program": "dft", "energy_above_hull_meV_per_atom": 37, "magnetic_order": "none"}, "notes_on_the_results": {"notes": ["In this method it is a semimetal, whose few free carriers depend on how the Fermi level is smeared. Their plasma energy comes out about 0.3 eV (0.4 along b, 0.3 at 3° from a and 0.2 nearly perpendicular to the ab plane), which is too rough to count as a value, and the plasmon gets none either.", "Up to 8 eV, the mean ε₂ of the transitions between bands has local peaks of 15 at 1.7 eV and 18 at 3.0 eV. It is already over 1 at 0.3 eV, the lowest energy that is looked at, so no onset is given.", "At 633 nm, by axis, ε is 7.1 + 13i at 13° from c, 9.6 + 24i along b and 11 + 8.1i at 23° from a. Depending on the polarisation, the reflectance runs from 35 to 52%, a contrast of 17 points.", "The absorption of a small sphere of it in water has no strong, clear peak between 0.5 and 5 eV, but rises to 56 μm² per μm³ by 5 eV. The sphere's plasmon needs ε₁ near −3.5 and a small ε₂.", "From 3.18 eV to 5.13 eV, ε₁ is negative for one polarisation and positive for another. But to count as hyperbolic it has to be larger in size than ε₂ in both, and no such range is 0.05 eV wide. Within that stretch it comes nearest at 4.35 eV, where ε is −5.0 + 11i along b and 4.6 + 10i nearly perpendicular to the bc plane.", "The remaining notes are on the crystal's structure and ground state.", "The crystal lies 37 meV per atom above another structure of this formula, one from Alexandria in space group P2_1/m.", "The ground state's bands, in r²SCAN+rVV10, touch or overlap only slightly, and that functional can close a real gap."]}, "run_times": {"this_property": ["r²SCAN+rVV10 single point with independent-particle optics (6 atoms, 196 k-points, 98-point k-mesh for the optics, 98 bands, k·p interpolation between the k-points): 96 s on 4 vCPUs (Intel Xeon)."]}}